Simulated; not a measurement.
{"fragment": "Rh(acac)(cod)", "formula": "RhC13H19O2", "covered_by": "acac*, 2 in the cell, or 1.3 a nm²", "abbreviations": {"acac": "acetylacetonate, C5H7O2", "cod": "1,5-cyclooctadiene, C8H12"}, "face": "Rh(111)", "about": "Part of a network of reactions for the thermal atomic layer deposition of Rh on itself. The slab was cut from the crystal at rev-vdW-DF2's lattice (a = 3.811 Å), and is 6.6 Å thick, with its lowest 50% of atoms held. In rev-vdW-DF2's tests of this slab with Cl, CO and an adatom, a finer k-mesh than the energies' moved an energy of adsorption by up to 0.01 eV (0.6%), a wider cell (where the site was the same) by 0.04 eV (2.1%), and more held layers by 0.06 eV (3.0%), where the percentages are of those energies' mean size. The clean slab has no moment in rev-vdW-DF2, but r²SCAN+rVV10 has a magnetic state that is 3 meV an atom lower, which isn't used.", "method": "Plane-wave PAW DFT in our DFT code. rev-vdW-DF2 made the structures and vibrations, from starts that learned potentials proposed, and r²SCAN+rVV10, optB88-vdW and RPBE are single points on those structures. optB88-vdW is close kin to rev-vdW-DF2, so their agreement shows little. RPBE has no dispersion, so it binds large fragments too weakly, to the slab and to each other. A star marks what is adsorbed. Energies are electronic, with no zero-point energy unless they say so. PET-MAD ran with D3 dispersion. The slab is Rh100, with its lowest 50 atoms held, in a cell of 1.57 nm² by 27.5 Å, with a dipole correction. Its k-mesh is 2×2 shifted for structures and 3×3 for energies, which are extrapolated from a Gaussian smearing of 0.2 eV. Each energy had a search for lower electronic states. rev-vdW-DF2's also tested for a magnet, and the other methods have spin only where it found one. In a bond or a structure the slab's atoms are marked (s) and the layer's (l), and z is from the slab's highest atom under the layer alone. Atoms count as bonded within 1.22 times the sum of their covalent radii plus 0.1 Å, and hollows of different stacking aren't told apart. Wavenumbers are with the slab held still, so by the reduced mass the stretch of a bond to one of its atoms is too low, by up to about half where that atom is much the lighter. The layer is held still too, so the stretch of a heavy atom's bond to one of its light atoms can be several times too low. The layer's copies are spectators, and whatever the equation names is added to them. Every structure has that same count, which stay whole on the slab but are arranged anew, and its energy is taken against the layer alone, as its own search arranged it, which needn't be the lowest way. What is added can squeeze the spectators into the rest of a small cell, which can cost more than on a wide face at this coverage. Only a metal atom that is added, bare or in a complex, may bond to spectators, and not if one of its ligands is their like. Any other bond to one counts as another species, and so as another step. Whether such a layer would form, or last at a process's temperature, isn't tested here.", "the_layer_alone_in_rev-vdW-DF2": {"copies_by_their_bonds": {"C to 1 Rh (×3); O to 1 Rh; O to 2 Rh": 2}}, "known_errors": ["Against 9 binding energies of H, O and small molecules on Ru, Rh and Ir, derived from measurements, the mean absolute error was 0.33 eV (29% of the mean size) in rev-vdW-DF2, 0.49 (43%) in r²SCAN+rVV10, 0.33 (29%) in optB88-vdW and 0.29 (25%) in RPBE. In rev-vdW-DF2, all of them were too strong. RPBE's error is mostly that of NH₃ and two alkanes, which it binds too weakly or not at all. In rev-vdW-DF2, 7 differences between them of over 0.2 eV (0.61 on average) were 25% off, and 100% had the right sign. So rev-vdW-DF2 missed our pass mark (0.2 eV and 25%, with differences under 50% off and 85% right in sign). Trends between faces are barely tested. No measured case had a halogen, a precursor or a large ligand, or was on Mo or a compound.", "In all 26 whole reactions that were checked against tabulated enthalpies (of metal halides, carbonyls and RuO₄), all four methods put the way from the gaseous precursor to the film too far uphill, by a mean 1.6 to 1.9 eV a molecule (47% to 57% of the mean size). Their spread doesn't show this error, and how it's shared among the steps is unknown.", "That check is of clean faces. Among spectators only two values were checked, water's binding among O on Ru and CO's barrier to burning among O on Rh (with 0.44 of a layer, against the measured 0.5), and the mean absolute error was 0.18 eV (20% of the mean size) in rev-vdW-DF2, 0.33 (37%) in r²SCAN+rVV10, 0.18 (21%) in optB88-vdW and 0.27 (30%) in RPBE. These are too few for a pass.", "A lower arrangement may exist. A fragment that is no step's reactant has seldom had such a start.", "Of 161 random states and tops on covered faces, a search twice as long from another seed found one lower by over 0.1 eV for 29 (18%), by 1.12 eV at most, and only a higher one for 25. It found one for 1 of the 2 that had none.", "In 14 random cases with no spin in the narrower cells, VASP's r²SCAN+rVV10 gave the saddles' heights over their two ends within 0.008 eV of this program's on average (1.0% of their mean size), and 0.04 eV at worst."], "search": "The learned potential PET-MAD relaxed 56 starts, and then 32 changes to the lowest. The starts brought the free molecule down onto the layer or into a hole in it, or took its poses from the clean face, so a lower form may lie behind a barrier. Another learned potential relaxed the lowest again. DFT relaxed 4 of the proposed structures.", "reaction": "Rh(acac)(cod)(g) → Rh(acac)(cod)*", "its_energy_eV": {"covered": {"rev-vdW-DF2": -2.37, "r²SCAN+rVV10": -3.05, "optB88-vdW": -2.54, "RPBE": 1.37, "range": "4.42 eV, 189% of their mean size (0.68 eV without RPBE)", "signs": "differ, but only by RPBE's"}, "clean": {"rev-vdW-DF2": -2.69, "r²SCAN+rVV10": -3.38, "optB88-vdW": -2.74, "RPBE": 0.5}}, "rise_from_the_clean_face_eV": {"rev-vdW-DF2": 0.32, "r²SCAN+rVV10": 0.33, "optB88-vdW": 0.2, "RPBE": 0.87, "range": "0.67 eV, 156% of their mean size (0.13 eV without RPBE)", "signs": "agree"}, "entrance": "PET-MAD pressed the molecule through the layer onto the slab and lifted it off in several ways, and DFT relaxed only the highest point of the lowest one or two, with the height of its centre held and springs that keep its bonds from stretching far, which can raise it. A point whose layer then moved by over 0.8 Å is passed over, so the easiest way in may be lower. It lay 5.7 Å from the slab, and at -0.20 eV against the free molecule in rev-vdW-DF2. So no clear barrier over the gas was seen, but the potential may hide one further in.", "in_rev-vdW-DF2": {"bonded": "Rh to 2 Rh; C to 1 Rh (×3); O to 1 Rh (×2)", "bonded_on_the_clean_face": "Rh to 2 Rh; C to 1 Rh (×3); O to 1 Rh (×2)", "bonds_to_the_slab_Å": {"Rh1–Rh(s)": [3.01, 3.01], "C6–Rh(s)": [2.16], "O7–Rh(s)": [2.1], "C8–Rh(s)": [2.17], "C10–Rh(s)": [2.23], "O15–Rh(s)": [2.1]}, "own_bonds_Å": {"C2–C6": 1.52, "Rh1–O7": 2.11, "C6–O7": 1.4, "C6–C8": 1.47, "C8–C10": 1.44, "C10–C11": 1.5, "Rh1–O15": 2.09, "C10–O15": 1.37, "Rh1–C16": 2.11, "Rh1–C18": 2.13, "C16–C18": 1.41, "C18–C20": 1.51, "C20–C23": 1.54, "Rh1–C26": 2.15, "C23–C26": 1.52, "Rh1–C28": 2.11, "C26–C28": 1.41, "C28–C30": 1.51, "C16–C33": 1.52, "C30–C33": 1.54}, "bader_charge_e": -0.3, "bader_charges_e": {"Rh1": 0.64, "C2": 0.02, "C6": 0.44, "O7": -0.99, "C8": -0.1, "C10": 0.49, "C11": 0.01, "O15": -1.02, "C16": -0.08, "C18": -0.09, "C20": 0.04, "C23": 0.04, "C26": -0.09, "C28": -0.07, "C30": 0.06, "C33": 0.05}, "work_function_eV": {"the_layer_alone": 4.63, "with_it": 3.89}, "wavenumbers_cm-1": "48 57 75 80 95 97 130 158 167 179 192 203 222 233 239 247 264 270 301 332 350 372 380 387 406 434 451 480 495 502 529 564 567 649 665 686 772 785 799 814 819 828 852 859 875 914 934 947 958 963 984 994 1002 1004 1007 1049 1050 1075 1135 1147 1153 1167 1184 1190 1215 1223 1252 1261 1283 1300 1315 1331 1338 1350 1352 1381 1394 1402 1409 1419 1419 1424 1426 1443 1453 1461 2726 2871 2883 2890 2891 2892 2917 2918 2946 2948 2953 2956 2984 3002 3015 3022 3047 3052 3061", "to_the_nearest_spectators_Å": ["H13–H(l) 2.02", "H14–O(l) 2.10"], "structure_Å": "Rh1 0.00 0.00 2.51; C2 4.00 -0.52 2.91; H3 3.57 -0.39 3.92; H4 4.11 -1.60 2.71; H5 4.99 -0.05 2.88; C6 3.07 0.11 1.89; O7 1.88 -0.61 1.77; C8 2.94 1.58 1.98; H9 3.83 2.08 2.37; C10 1.76 2.39 1.99; C11 1.77 3.72 2.69; H12 1.37 3.58 3.71; H13 1.07 4.41 2.18; H14 2.77 4.17 2.74; O15 0.48 1.94 1.87; C16 0.17 -1.46 4.03; H17 1.24 -1.69 4.06; C18 -0.57 -2.00 2.96; H19 -0.04 -2.67 2.26; C20 -2.07 -2.18 3.02; H21 -2.34 -3.00 3.71; H22 -2.41 -2.54 2.01; C23 -2.83 -0.89 3.35; H24 -3.75 -0.87 2.75; H25 -3.16 -0.89 4.41; C26 -2.04 0.38 3.07; H27 -2.47 1.04 2.30; C28 -1.14 0.98 3.98; H29 -0.96 2.05 3.83; C30 -0.78 0.46 5.35; H31 0.11 1.01 5.70; H32 -1.59 0.70 6.08; C33 -0.48 -1.04 5.34; H34 -1.40 -1.63 5.49; H35 0.20 -1.29 6.18; Rh(s) -1.40 -0.10 -0.16; Rh(s) 1.29 -0.17 -0.21; Rh(s) 3.94 -0.08 -0.08; Rh(s) 2.65 2.29 -0.05; Rh(s) -0.04 2.21 -0.15; H(l) 0.49 6.12 3.08; O(l) 4.67 4.29 1.85"}, "run_times": ["a search for a fragment's layers with the learned potential PET-MAD (226 atoms): 5,466 s on 16 vCPUs (AMD EPYC).", "anneals by molecular dynamics, and relaxations with a learned potential, and not DFT (128 atoms): 128 s on one shared H100.", "relaxations with a learned potential, and not DFT, 2 runs (128 to 163 atoms): 2 to 4 s each on one shared H100.", "rev-vdW-DF2 relaxation of a slab in our DFT code, 8 runs (128 to 163 atoms): 183 to 1,292 s each on 16 vCPUs (AMD EPYC, Intel Xeon).", "rev-vdW-DF2 single point on a slab in our DFT code, with a search for lower electronic states, 3 runs (128 atoms): 67 to 999 s each on 16 vCPUs (AMD EPYC).", "a search for a fragment's poses with the learned potential PET-MAD (135 atoms): 2,110 s on 16 vCPUs (AMD EPYC).", "a search for a fragment's poses among spectators with the learned potential PET-MAD (163 atoms): 1,955 s on 16 vCPUs (AMD EPYC).", "r²SCAN+rVV10 single point on a slab in our DFT code, with a search for lower electronic states, 4 runs (128 to 163 atoms): 429 to 754 s each on 16 vCPUs (AMD EPYC, Intel Xeon).", "optB88-vdW single point on a slab in our DFT code, with a search for lower electronic states, 4 runs (128 to 163 atoms): 121 to 204 s each on 16 vCPUs (AMD EPYC, Intel Xeon).", "RPBE single point on a slab in our DFT code, with a search for lower electronic states, 4 runs (128 to 163 atoms): 111 to 601 s each on 16 vCPUs (AMD EPYC, Intel Xeon).", "a run of our DFT code that needed more memory, 3 runs (128 to 163 atoms): 261 to 526 s each on 16 vCPUs (AMD EPYC, Intel Xeon).", "rev-vdW-DF2 single point on a slab in our DFT code, with a search for lower electronic states, 3 runs (128 to 163 atoms): 721 to 3,517 s each on 32 vCPUs (AMD EPYC, Intel Xeon).", "rev-vdW-DF2 force constants of an adsorbate by finite differences in our DFT code, 6 runs (163 atoms): 1,645 to 6,620 s each on 16 vCPUs (AMD EPYC, Intel Xeon).", "rev-vdW-DF2 relaxation with a molecule's height held in our DFT code, with the learned potential PET-MAD choosing the steps, 2 runs (163 atoms): 536 to 814 s each on 16 vCPUs (AMD EPYC, Intel Xeon)."]}